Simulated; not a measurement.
{"formula": "Dy2OS2", "space_group": "P2_1/c", "property": "point defect", "of": {"defect": "S on O's site"}, "method": {"name": "HSE06 supercell at one k-point, with the atoms held where r²SCAN left them after a search in PBEsol, and corrected for its size", "program": "VASP 6.6.1, with our DFT code for the band gap and the permittivities, and pydefect 0.10.1 for the correction"}, "notes": ["Charges from +2 to −2 were calculated, in a supercell of 60 atoms whose images lie 9.7 Å apart. There, at one mean-value k-point, away from Γ, VASP relaxed 17 defect structures with PBEsol, and then, with r²SCAN, the best at each charge that the defect held. A relaxation stops, often at its first step in the second functional, once it is predicted to gain under 4 meV more in the first or 8 meV in the second, and that gain is counted. One that runs out of steps may have up to 50 meV left. The size correction (after Kumagai and Oba) uses a static permittivity of 15.8 to 16.8 by axis.", "An electron that might trap itself beside it wasn't sought. Only the nearest neighbours are listed, so longer bonds may be left out.", "The remaining notes are on the crystal's structure and ground state.", "Dy is calculated as trivalent, with its 4f electrons held in the core, so their moment and levels are left out. Its PAW file is pslibrary's, regenerated with an added f projector that was set by agreement with VASP.", "The gap in r²SCAN is usually too narrow, but the 4f levels that are left out, above all Pr's and Tb's, can really lie inside a wide gap, and make the real one narrower still."], "caution": "Some of these results are doubtful; see the notes after them.", "structure": {"cell": {"a": 8.256, "b": 6.879, "c": 6.849, "beta": 99.44}, "sites": [["Dy", "4e", 0.0763, 0.1434, 0.3218], ["Dy", "4e", 0.3613, 0.5539, 0.2497], ["O", "4e", 0.1166, 0.0871, 0.6498], ["S", "4e", 0.1801, 0.6344, 0.5754], ["S", "4e", 0.4236, 0.2229, 0.4697]], "relaxed_in": "r²SCAN", "starting_structure": "a measured one from the Crystallography Open Database"}, "values": {"host_band_gap_eV": 3.54, "stable_charges": [2, 0], "transition_levels": [{"charges": "+2/0", "above_valence_band_eV": 0.69, "below_conduction_band_eV": 2.85}]}, "ground_state": {"method": "r²SCAN", "program": "our DFT code", "energy_above_hull_meV_per_atom": 9, "magnetic_order_without_4f_moments": "none"}, "notes_on_the_results": {"notes": ["VASP then ran HSE06 on four of the defect's structures and on the perfect cell, with the atoms held. Those are the states that were stable in r²SCAN or might become so, and the hybrid hasn't tested any other charge. The valence-band top is the perfect cell's highest level, moved by r²SCAN's step from its k-point to the true top, and the gap of 3.5 eV is HSE06's by our DFT code. The 4f electrons of Dy are held in the core, so any band edge, level or trapping that they would bring is left out.", "As the Fermi level rises through the gap, the defect's charge goes from +2 to 0. (+2/0) lies 0.69 eV above the valence-band top and 2.85 eV below the conduction-band bottom. It takes more than one electron at once (negative U), and there the charge +1 lies 0.34 eV higher. No negative state was found to be stable in the gap.", "Counting from the valence-band top, the study from r²SCAN's energies, in the same gap, has (+2/0) at 0.66 eV.", "At a charge of 0, it has 4 Dy at 2.51 to 2.57 Å and 1 O at 3.02 Å, where O had 4 Dy at 2.24 to 2.28 Å and 1 O at 2.84 Å. At a charge of +2, it has 1 S at 2.08 Å, where O had 4 Dy at 2.24 to 2.28 Å (of which 4 Dy are now 2.57 to 3.56 Å away), and lies 1.2 Å off the site, and one Dy atom has moved 0.7 Å away from the defect's site.", "HSE06 often makes so wide a gap too narrow, by a few tenths of an eV or, in the widest, by over 2 eV, so levels may lie further from one edge or both than is given, and one just inside the true gap may be missed."], "on_the_method": {"known_error": "This sort of defect wasn't checked systematically, but donors' levels deeper than 0.1 eV were 0.3 eV from measured ones on average, and anion vacancies' 0.5 eV."}}, "run_times": {"this_property": ["Our DFT code, r²SCAN single point (20 atoms, 30 k-points): 12 s on 4 vCPUs (AMD EPYC).", "Our DFT code, HSE06 single point with band energies (20 atoms, 30 k-points, bands at 1 k-point): 2.5 min on 16 vCPUs (AMD EPYC).", "Our DFT code, r²SCAN single point with band energies (20 atoms, 54 k-points, bands at 4 k-points): 19 s on 4 vCPUs (AMD EPYC).", "Our DFT code, r²SCAN DFPT Γ-point phonons, permittivity and Born charges with their ground state (20 atoms, 30 k-points, 288-point k-mesh for the field's response in a reduced basis): 11 min on 16 vCPUs (AMD EPYC).", "pydefect, finite-size charge corrections, 24 runs: 2 to 7 s each on 4 vCPUs, summing to 70 s.", "Its runs, timed or not, include those on the perfect crystal, and the semilocal search for the defect's structures."]}}